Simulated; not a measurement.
{"formula": "CuCoGaO4", "space_group": "Imma", "property": "Bader charges", "method": {"name": "r²SCAN+U (U = 3 eV on Cu and 2.3 eV on Co), with Bader's analysis of the density", "program": "our DFT code", "known_error": "In our tests on over 100 crystals, our DFT code's and VASP's mean charges of an element differed by 0.01 e in the median, and by about 0.3 e at most, in perchlorates, where our DFT code's match a calculation with all the electrons."}, "notes": ["Sites are numbered by element in the order of the structure's list, and are given only where an element's atoms differ by 0.05 e or more.", "A Bader charge is not an oxidation state: in a salt it's usually smaller, and in an alloy it also counts how the atoms share the space.", "Our own script averages the atoms' charges, and gives any maximum of the density on a bond between two like atoms of a non-metal or metalloid to those atoms.", "The remaining notes are on the crystal's structure and ground state.", "In our tests on ten oxides and oxychlorides of divalent Cu, the gap in r²SCAN with a U missed measured ones by 0.4 eV on average, and was from 1.0 too narrow to 0.4 too wide.", "r²SCAN+U can choose the wrong magnetic order, or give one to a crystal that really has none.", "Where Cu is beyond divalent, the gap and the moments can be false: r²SCAN with a U gave both to LaCuO₃, whose films are paramagnetic metals (Wang et al., arXiv:2504.07369, 2025)."], "values": {"mean_charges_e": {"Cu": 1.4, "Co": 1.41, "Ga": 2.0, "O": -1.2}, "charges_of_unlike_sites_e": {"O1": -1.16, "O2": -1.24}, "mean_basin_volumes_Å3": {"Cu": 7.7, "Co": 10.9, "Ga": 6.8, "O": 11.6}}, "structure": {"cell": {"a": 5.87, "b": 5.873, "c": 8.319}, "sites": [["Cu", "4c", 0.25, 0.25, 0.25], ["Co", "4e", 0, 0.25, 0.6248], ["Ga", "4a", 0, 0, 0], ["O", "8h", 0, 0.0193, 0.2378], ["O", "8i", 0.2257, 0.25, 0.0097]], "relaxed_in": "r²SCAN+U (U = 3 eV on Cu and 2.3 eV on Co)", "starting_structure": "a calculated one from the Alexandria database"}, "ground_state": {"method": "r²SCAN+U", "program": "our DFT code", "energy_above_hull_meV_per_atom": 61, "magnetic_order": "antiferromagnetic"}, "run_times": {"this_property": ["Our DFT code, r²SCAN+U single point with Bader charges (28 atoms, 288 k-points, spin-polarised): 2.0 min on 16 vCPUs (AMD EPYC)."]}}